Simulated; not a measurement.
{"material": "amorphous Hf₀.₈Si₀.₂O₂ on monolayer WSe₂", "family": "amorphous insulators on monolayer channels", "design": {"channel": "WSe2", "host": "Hf", "guest": "Si", "share": 0.2, "nitrogen": 0}, "what": "band alignment of amorphous Hf₀.₈Si₀.₂O₂ and monolayer WSe₂, as the mean of 15 stacks", "method": "A stack is periodic, with one perfect trigonal prismatic sheet of 12 formula units between the two faces of a film of the insulator. The film was melted and quenched alone by the learned potential PET-MAD, with every mass set to 25 u, and four hydrogens on each face, which extra anions balance (two H₂O in an oxide). Restraints kept it within 21 Å, the anions apart, and each hydrogen on an anion near its face. That potential, with D3's dispersion, laid the sheet on the film and set the stack's height. Then r²SCAN+rVV10 relaxed its atoms for up to about eight steps at Γ, and r²SCAN at one other k-point lined up the sheet and the film's middle by the potentials at their atoms. The insulator's edges are medians over 6 cells of the glass alone, which PET-MAD quenched and r²SCAN relaxed. They are from PBE0 with 1/ε∞ of exact exchange, in one snapshot of PET-MAD's zero-point and 300 K vibrations. The sheet is cut from the 2H crystal, as r²SCAN+rVV10 relaxes that. Its edges are the free sheet's in HSE06, each moved as spin–orbit coupling moves r²SCAN's. The code is our DFT code, but for the crystal, the spin–orbit shifts and the glass's ε∞, which are VASP's. The optical permittivity is from r²SCAN in VASP.", "check_against_measurements": {"summary": "This method failed its check, against 20 barriers for holes by photoemission on MoS₂ and WS₂ of one or more layers. A change of insulator was 1.31 eV off (root mean square), where 0.5 was allowed and predicting no change gives 1.28. The values were 1.0 eV off, and the worst, one each of TiO₂ and ZnO, 2.5 eV. Three changes of channel on silica were 0.95 eV off, against 0.57. Six conduction edges by internal photoemission were from 0.4 eV too low to 1.4 eV too high. These figures are from before hydrogen was tethered to the anions in the melt. The channel's gap, which the barrier for electrons subtracts, is unchecked, as are the density, the permittivity and the bonds.", "properties": {}}, "caveats": ["The barriers rest on the dipoles of the film's faces, which the potential and the assumed amount of hydrogen set, and the standard errors leave that out. The potential feels no long-range field, and nothing keeps a film unpolarised. So a stack's barriers are for the film's middle, between faces whose own can differ by 2 eV. An insulator that is grown on a sheet may meet it quite differently, and its screening of the sheet's gap isn't included.", "A stack has a gap if r²SCAN gives it over 0.3 eV at its one k-point. The others are averaged in, and the mean is unsound if they are the majority.", "By our own rule, a cell is partly crystallised if its cations' strongest Bragg peak is over half a perfect crystal's. Glassy ones have 0.15 to 0.4 of it, and some lie between.", "The hybrid's gaps of these glasses can miss those of real films by about 2 eV either way. Silica's is 9.9 eV against a measured 8.9 (Afanas'ev and Stesmans, 2000).", "The quick quench leaves defects in some films, such as molecules of water, or silicon with under four anions."], "percent_of_stacks_with_a_gap": 100.0, "channel_gap_ev": 1.763, "values": {"electron_barrier_ev": 1.474, "hole_barrier_ev": 3.362, "insulator_gap_ev": 6.599, "density_g_cm3": 7.285, "optical_permittivity": 3.51}, "standard_errors_of_sampling": {"electron_barrier_ev": 0.093, "hole_barrier_ev": 0.09, "insulator_gap_ev": 0.103, "density_g_cm3": 0.145, "optical_permittivity": 0.075}, "standard_deviation_between_stacks_ev": 0.217, "with_the_glass_edges_from": {"r2scan": {"electron_barrier_ev": 0.699, "hole_barrier_ev": 2.206}, "hse06": {"electron_barrier_ev": 1.097, "hole_barrier_ev": 2.924}, "dielectric_dependent_pbe0_at_rest": {"electron_barrier_ev": 1.568, "hole_barrier_ev": 3.587}}, "partly_crystallised_but_counted_with_the_rest": {"stacks": "0 of 15", "cells_of_the_glass": "0 of 6"}, "estimate_for_four_sheets": {"how": "No such stack was calculated. Four free sheets' edges are placed by the potentials at their outermost sheet's atoms, in the monolayer's line-up. They are from a 6×6 k-mesh, which can widen the gap by about 0.1 eV.", "electron_barrier_ev": 1.59, "hole_barrier_ev": 3.419, "channel_gap_ev": 1.59}, "definitions": "The barrier for holes is the channel's valence edge less the insulator's, and that for electrons is the insulator's conduction edge less the channel's. By our own rule, the glass's valence edge passes over one filled level for every 20 anions, which in oxides usually puts it 0.2 to 0.7 eV under the highest, and with nitrogen can put it further. Its conduction edge passes over up to as many empty levels that are spread over fewer than ten atoms.", "run_times": ["r²SCAN and HSE06 on the channel in our DFT code, 2 runs (3 to 12 atoms): 24 to 45 s each on 16 vCPUs (AMD EPYC, Intel Xeon).", "melt, quench and vibrations of the glass with PET-MAD, 6 runs (105 atoms): 2,193 to 2,435 s each on 4 vCPUs (AMD EPYC).", "r²SCAN relaxation of the glass in our DFT code, 6 runs (105 atoms): 224 to 977 s each on 16 vCPUs (AMD EPYC, Intel Xeon).", "levels of the glass in our DFT code, once with HSE06 and twice with dielectric-dependent PBE0, 6 runs (105 atoms): 405 to 776 s each on 16 vCPUs (AMD EPYC, Intel Xeon).", "melt and quench of the film with PET-MAD, 16 runs (132 atoms): 1,550 to 3,351 s each on 4 vCPUs (AMD EPYC).", "relaxation of the sheet on the film with PET-MAD and D3, 16 runs (168 atoms): 387 to 884 s each on 4 vCPUs (AMD EPYC).", "r²SCAN+rVV10 relaxation of the stack in our DFT code, 15 runs (168 atoms): 100 to 203 s each on 16 vCPUs (AMD EPYC, Intel Xeon).", "r²SCAN+rVV10 relaxation of the stack in our DFT code, with no result as it stopped with an error, 2 runs: 233 to 265 s each on 16 vCPUs (AMD EPYC, Intel Xeon)."]}